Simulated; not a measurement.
{"formula": "YBiO2I2", "space_group": "P4mm", "property": "spin–orbit splittings at the band edges", "method": {"name": "r²SCAN with spin–orbit coupling", "program": "dft", "known_error": "In our tests on 11 semiconductors with no atom heavier than tellurium, r²SCAN's split-off energies were typically 5% under the measured ones (in Carrier and Wei, arXiv:cond-mat/0403409), while its gaps are usually too narrow, and its spin splittings have had only one test against measurement (Sakano et al., arXiv:1205.3005)."}, "notes": ["The bands, and so the gap, were made self-consistent with spin–orbit coupling, with no atom moved.", "Coordinates of k are in the reciprocal axes of the conventional cell.", "The remaining notes are on the crystal's structure and ground state.", "Without spin–orbit coupling, a wide gap in r²SCAN+rVV10 of an oxide of Bi is typically within about 10% of the measured edge of absorption.", "With spin–orbit coupling a gap in r²SCAN+rVV10 is usually too narrow, so it needn't be nearer the real one than the gap without."], "structure": {"cell": {"a": 3.955, "c": 9.221}, "sites": [["Y", "1a", 0, 0, 0], ["Bi", "1b", 0.5, 0.5, 0.25], ["O", "2c", 0.5, 0, 0.1173], ["I", "1a", 0, 0, 0.4543], ["I", "1b", 0.5, 0.5, 0.7989]], "relaxed_in": "r²SCAN+rVV10", "starting_structure": "a calculated one from the Open Quantum Materials Database"}, "values": {"r²SCAN_gap_without_the_coupling_eV": 2.25, "r²SCAN_gap_with_the_coupling_eV": 1.73, "valence_top_at": "near k = (0.49, 0.01, 0.48)", "conduction_bottom_at": "near k = (0.01, 0, 0.5)", "valence_spin_splitting_meV": 15, "valence_spin_splitting_coefficient_α_eV_Å": 0.45, "conduction_spin_splitting_meV": 19, "conduction_spin_splitting_coefficient_α_eV_Å": 0.58}, "ground_state": {"method": "r²SCAN+rVV10", "program": "dft", "energy_above_hull_meV_per_atom": 20, "magnetic_order": "none"}, "notes_on_the_results": {"notes": ["Without the coupling, neither edge is a threefold level that lies clear of the other bands, so no split-off energy is given.", "Spins at the valence edge: the band's two branches lie 15 meV apart. The edge lies 0.027 Å⁻¹ from R, where time reversal makes them meet, and 3.0 meV higher than the band there. Near R they part by 2αk, with a linear coefficient α of 0.45 eV Å along [0 1 0], 0.10 along [1 0 0], and next to nothing at right angles to both. The edge's offset is partly in a direction with less splitting, and parts the levels only as 0.017 Å⁻¹ would at the largest α. The spins keep mostly to one axis, along [1 0 0]. Their component along it makes up 96% of their squared length, with each direction of k weighted by its splitting squared. The points that are equivalent to it, or nearly, have other axes, and over them all the share is 50%. Rashba's pattern makes up 69% of the spins' squared length, with the same weights.", "Spins at the conduction edge: the band's two branches lie 19 meV apart. The edge lies 0.017 Å⁻¹ from Z, where time reversal makes them meet, and 4.9 meV lower than the band there. Near Z they part by 2αk, with a linear coefficient α of 0.58 eV Å across [0 0 1] and next to nothing along it. The spins circle round the point at right angles to k, in Rashba's pattern. Their component along any one axis makes up at most 50% of their squared length, with each direction of k weighted by its splitting squared. Rashba's pattern makes up 100% of the spins' squared length, with the same weights."]}, "run_times": {"this_property": ["r²SCAN single point, 2 runs (6 atoms): 8 s (64 k-points) and 13 s (256 k-points) on 4 vCPUs (Intel Xeon).", "r²SCAN single point with band energies, 2 runs (6 atoms, 64 k-points): 11 s (bands at 21 k-points) and 17 s (bands at 63 k-points) on 4 vCPUs (Intel Xeon).", "r²SCAN+SOC single point with band energies (6 atoms, 64 k-points, with a search for the band edges over many further k-points): 28 s on 16 vCPUs (Intel Xeon).", "Together these used 11 vCPU-minutes."]}}